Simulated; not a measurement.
{"film": "amorphous In–Ga oxide (In:Ga = 1:2)", "defect": "one added H", "method": "Plane-wave PAW DFT in VASP 6.6.1, with the potentials In_d, Ga_d_GW, Zn, O and H, at 450 eV, in a periodic amorphous cell of about 72 metal atoms, made self-consistent at the one k-point (¼, ¼, ¼). Each run begins with a rough one in PBEsol, which in a charged cell gives a BRMIX warning, as it starts from neutral atoms. Every run is a single point at a structure that r²SCAN relaxed in our DFT code, in a cell that a learned potential had quenched. A defect's structure is a minimum from a search about one site. It needn't be the lowest there, nor its charge the stable one. The cell has one defect for about 100 O, and a uniform background cancels any charge. Its O are matched to the perfect film's by the least movement, which also names any vacant site, and a distance from the defect is from the nearest of that site and its H. r²SCAN and LAK are meta-GGAs, and HSE06 is a screened hybrid. A quadrupole coupling, as NMR sees it, is C_Q = eQV_zz/h, where V_zz is the largest principal value in size of the electric field gradient at the nucleus, with the atoms at rest and no spin. η is that tensor's asymmetry, from 0 to 1, and near 1 the sign of C_Q means little. Q is 2.85783 for ²H, −25.58 for ¹⁷O, 772 for ¹¹⁵In, 107 for ⁷¹Ga and 122 for ⁶⁷Zn, in mb (Pyykkö, Mol. Phys. 116, 1328, 2018), the last good to 8%. The cores are frozen, so their polarisation is left out. The atoms described are any H, any hydroxyl's O, the nearest metal to any H on metal and, where electrons are trapped, the nearby metal or pair of metals whose spheres gain most s electrons in r²SCAN. Beside an H, those must also match the metals that hold the electrons in our DFT code. If that leaves no O or no metal, the most changed one is added, which is that within 4 Å whose 1s level the defect moves most, up or down. In, Ga and Zn count as bonded to O within 2.65, 2.35 and 2.5 Å, and to H within 2.45, 2.2 and 2.25, and H to O within 1.3.", "film's_making": "The film is modelled by 8 cubic, periodic and stoichiometric cells of 180 atoms, with no surface and no hydrogen of their own. A learned potential cooled each from a melt, at 10 K/ps from 1,900 to 700 K, at no pressure. r²SCAN relaxed the cells to zero pressure, though a cube keeps a shear stress of about 1 GPa, and aged them: it put a vacancy (neutral, and +2) or a proton at each O, or a hydride beside each metal atom, relaxed, undid that and relaxed again, and kept any form that was over 0.04 eV lower with no O–O or metal–metal bond. A wider search can still find lower ones. A sputtered or ALD film isn't made so, and its structure may differ.", "known_errors": "Against PySCF's r²SCAN with all electrons in 11 small molecules, the gradients at In, Ga and Zn were on average 10 to 12% too small with the usual potentials, and 2 to 4% with semicore ones, which free the next s and p shells. With either they were about 4% too small at O, and 3% too large at H. In four cells of amorphous InGaZnO₄, semicore potentials raised In's by 10%, Ga's by 9% and Zn's by 4%. No value here is corrected for that. In five defects' cells with the usual potentials, a cutoff of 600 eV or four k-points moved an element's in r²SCAN by under 1% on average. No larger cell was tried, and no second code has repeated a film.", "lab_check": "Against seven measured couplings of Zn, Ga and O in crystalline oxides and hydroxides, r²SCAN's median miss was 20%, which misses our bar of 15%, LAK's 20% and HSE06's 18%. r²SCAN's were 20 to 26% too small at three Ga, 43% at the one Zn, and up to 17% too large at three O. With semicore potentials, which we tried afterwards, its median miss was 18%. We found none at In or H, or in a film.", "series": "Quadrupole couplings: added H atoms in amorphous In–Ga oxide (In:Ga = 1:2)", "cell": {"name": "cell 3, site 164", "atoms_with_no_defect": "In24 Ga48 O108", "side_Å": 12.97, "film's_density_g/cm³": 5.82}, "charge": "−1", "hydrogen_is": "a hydroxyl", "atoms_within_4_Å_of_the_defect_or_described_below,_by_their_numbers_in_this_cell,_xyz_in_Å": "H 180: 0.00 0.00 0.00; O 162: -0.64 0.39 0.65; O 107: 1.27 -0.39 -1.07; Ga 60: 0.72 0.98 2.01; O 179: -1.20 -1.10 -1.79; O 125: 1.43 -0.85 1.79; Ga 68: 1.85 -1.69 0.07; In 23: -2.09 1.06 -0.95; O 164: 2.00 2.02 0.52; Ga 64: -1.08 -2.61 -0.77; O 89: 0.48 -2.94 0.22; In 17: -2.01 -0.88 2.07; In 8: 0.61 -0.19 -3.01; In 1: 3.01 0.85 -1.08; O 177: -2.22 -2.49 0.68; O 81: -0.52 0.22 3.37; O 168: -3.47 0.10 0.70; O 145: -0.04 2.73 2.34; O 86: -2.58 2.55 0.60; O 93: 3.57 -0.95 0.34; O 104: 2.05 1.52 -2.83; O 172: -0.25 3.89 -0.32; Ga 38: -1.23 3.59 1.19", "about_this_form": ["Its H is bonded as at charge +1, and metals nearby trap the two further electrons. Except in Ga-rich films with no In, such forms nearly always lie over their site's form at +1 in HSE06, even with the Fermi level at the conduction edge.", "The film doesn't go back once this defect is undone, so its changes include a lasting rearrangement."], "nuclei": [{"nucleus": "²H of atom 180", "is": "a hydroxyl's H", "neighbours_(and_how_many_O_each_metal_has)": "nearest O at 0.994 and 1.71 Å; its O has Ga at 2.02 Å (6 O), In at 2.26 Å (5 O), In at 2.35 Å (7 O)", "C_Q_MHz": {"r²SCAN": 0.206, "LAK": 0.204, "HSE06": 0.208}, "η": {"r²SCAN": 0.08, "LAK": 0.08, "HSE06": 0.07}}, {"nucleus": "¹⁷O of atom 162", "is": "a hydroxyl's O", "neighbours_(and_how_many_O_each_metal_has)": "Ga at 2.02 Å (6 O), In at 2.26 Å (5 O), In at 2.35 Å (7 O); H at 0.994 Å", "from_the_defect_Å": 0.99, "in_the_perfect_film": "Ga at 1.91 Å (5 O), In at 2.07 Å (5 O), In at 2.15 Å (7 O)", "moved_from_there_Å": 0.36, "in_the_perfect_film_in_r²SCAN": {"C_Q_MHz": 4.65, "η": 0.34}, "C_Q_MHz": {"r²SCAN": -4.13, "LAK": -4.44, "HSE06": -4.15}, "η": {"r²SCAN": 0.63, "LAK": 0.54, "HSE06": 0.68}}, {"nucleus": "¹¹⁵In of atom 23", "is": "a metal with a share of the trapped electrons", "neighbours": "O at 2.20, 2.26, 2.35, 2.48 and 2.64 Å; nearest metal In at 3.08 Å", "from_the_defect_Å": 2.53, "in_the_perfect_film": "O at 2.07, 2.09, 2.17, 2.17 and 2.33 Å; nearest metal Ga at 3.25 Å", "moved_from_there_Å": 0.47, "s_electrons_gained_in_r²SCAN": 0.24, "in_the_perfect_film_in_r²SCAN": {"C_Q_MHz": 272, "η": 0.74}, "C_Q_MHz": {"r²SCAN": -327, "LAK": -338, "HSE06": -345}, "η": {"r²SCAN": 0.53, "LAK": 0.51, "HSE06": 0.52}}], "other_atoms_within_4_Å": {"columns": "the atom (and its neighbours), its distance from the defect in Å, C_Q in MHz in the perfect film in r²SCAN, the same here in r²SCAN, LAK and HSE06, and η here in r²SCAN", "rows": ["O 107 (In2Ga) 1.71 -4.90 -3.26 -3.06 -3.43 0.63", "Ga 60 (6 O, was 5 O) 2.35 15.5 12.1 12.2 12.6 0.93", "O 179 (In3Ga, was In2Ga) 2.42 -3.70 -3.99 -3.84 -4.05 0.46", "O 125 (InGa2) 2.44 2.17 3.04 -2.96 3.16 1.00", "Ga 68 (5 O, was 4 O) 2.51 30.6 -18.3 -18.5 -18.9 0.76", "O 164 (InGa3, was InGa2) 2.89 2.98 -1.14 -1.13 -1.13 0.42", "Ga 64 (4 O) 2.92 -16.6 -13.6 -13.8 -14.4 0.40", "O 89 (InGa2) 2.99 4.47 5.06 4.81 5.23 0.60", "In 17 (7 O) 3.02 108 243 243 254 0.34", "In 8 (6 O, was 5 O) 3.08 339 -277 -275 -290 0.21", "In 1 (6 O) 3.31 -166 -168 -168 -175 0.22", "O 177 (InGa2) 3.40 5.65 5.79 5.49 5.94 0.18", "O 81 (In2Ga2) 3.42 2.83 1.63 1.56 1.67 0.21", "O 168 (In2Ga2) 3.54 -2.30 -2.05 -1.90 -2.16 0.58", "O 145 (InGa2) 3.60 5.30 5.18 4.82 5.45 0.18", "O 86 (InGa2) 3.68 4.35 4.56 4.24 4.70 0.61", "O 93 (In3Ga) 3.71 1.30 -1.55 -1.58 -1.50 0.65", "O 104 (In2Ga) 3.81 3.90 3.77 3.39 4.04 0.72", "O 172 (Ga3) 3.91 6.13 5.84 5.52 6.03 0.18", "Ga 38 (4 O) 3.97 -14.4 14.4 14.4 15.1 0.71"]}, "run_times": ["r²SCAN ground state, with core levels and field gradients, in VASP, 2 runs (180 to 181 atoms): 610 to 1,068 s each on 16 vCPUs (Intel Xeon).", "LAK ground state, with core levels and field gradients, in VASP (181 atoms): 881 s on 16 vCPUs (AMD EPYC).", "HSE06 ground state, with core levels and field gradients, in VASP (181 atoms): 3,178 s on 16 vCPUs (Intel Xeon)."]}